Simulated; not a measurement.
{"series": "Responses to fields and strains: Al0.67Sc0.33N with 8 X on cation sites, in a cell of 48 formula units, as a film at -3% strain", "what_changes": "the element X", "about": "These values are gathered from the members' own records, and the series may have further members that aren't given here. A pair of members is compared in the methods that have both. The methods disagree on it if two put it in opposite orders, each by more than any stated margin, and it's otherwise too close to tell if one is within that margin. Signs are counted likewise. A percentage is null where the mean size is within the margin. Agreement between methods doesn't show that they're right.", "quantities": [{"quantity": "the wurtzite phase's static permittivity along c", "methods_and_checks": ["DFT, for one domain at 0 K, from structures that the learned potential PET-MAD proposed. Each functional has its own relaxations. Against measurements, the static permittivity of stress-free cells in r²SCAN+rVV10 had errors of −35 to +15% (9 values) in AlN and its alloys."], "members": [{"member": "B", "r²SCAN+rVV10": 15.5, "r²SCAN": 15.85, "PBEsol": 16.63, "LDA": 15.8}, {"member": "Y", "r²SCAN+rVV10": 13.38, "r²SCAN": 13.35, "PBEsol": 14.29, "LDA": 14.18}, {"member": "La", "r²SCAN+rVV10": 16.1, "r²SCAN": 16.74, "PBEsol": 17.04, "LDA": 16.58}, {"member": "Ga", "r²SCAN+rVV10": 11.27, "r²SCAN": 11.32, "PBEsol": 11.94, "LDA": 11.71}], "agreement": {"margin": 0.05, "all methods": {"on_each_member's_sign": {"agree": 4, "disagree": 0}, "on_each_pair's_order": {"agree": 6, "disagree": 0}}, "r²SCAN against r²SCAN+rVV10": {"on_each_member's_sign": {"agree": 4, "disagree": 0}, "on_each_pair's_order": {"agree": 6, "disagree": 0}, "mean_difference": 0.252, "mean_absolute_difference_as_percent_of_the_mean_size": 1.9, "mean_absolute_difference_in_changes_between_members_as_percent_of_their_mean_size": 13.9}, "PBEsol against r²SCAN+rVV10": {"on_each_member's_sign": {"agree": 4, "disagree": 0}, "on_each_pair's_order": {"agree": 6, "disagree": 0}, "mean_difference": 0.912, "mean_absolute_difference_as_percent_of_the_mean_size": 6.5, "mean_absolute_difference_in_changes_between_members_as_percent_of_their_mean_size": 8.5}, "LDA against r²SCAN+rVV10": {"on_each_member's_sign": {"agree": 4, "disagree": 0}, "on_each_pair's_order": {"agree": 6, "disagree": 0}, "mean_difference": 0.505, "mean_absolute_difference_as_percent_of_the_mean_size": 3.6, "mean_absolute_difference_in_changes_between_members_as_percent_of_their_mean_size": 9.3}}}, {"quantity": "the wurtzite phase's e33, in C/m²", "methods_and_checks": ["DFT, for one domain at 0 K, from structures that the learned potential PET-MAD proposed. Each functional has its own relaxations. Against measurements, the constants e of stress-free cells in r²SCAN+rVV10 had errors of −13 to +24% (14 values) in AlN and its alloys."], "members": [{"member": "B", "r²SCAN+rVV10": 1.37, "r²SCAN": 1.17, "PBEsol": 1.48, "LDA": 1.72}, {"member": "Y", "r²SCAN+rVV10": 2.02, "r²SCAN": 1.9, "PBEsol": 2.16, "LDA": 2.33}, {"member": "La", "r²SCAN+rVV10": 1.64, "r²SCAN": 1.83, "PBEsol": 1.76, "LDA": 1.74}, {"member": "Ga", "r²SCAN+rVV10": 1.31, "r²SCAN": 1.23, "PBEsol": 1.33, "LDA": 1.44}], "agreement": {"margin": 0.015, "all methods": {"on_each_member's_sign": {"agree": 4, "disagree": 0}, "on_each_pair's_order": {"agree": 5, "disagree": 1}}, "r²SCAN against r²SCAN+rVV10": {"on_each_member's_sign": {"agree": 4, "disagree": 0}, "on_each_pair's_order": {"agree": 5, "disagree": 1}, "mean_difference": -0.0525, "mean_absolute_difference_as_percent_of_the_mean_size": 9.3, "mean_absolute_difference_in_changes_between_members_as_percent_of_their_mean_size": 50.4}, "PBEsol against r²SCAN+rVV10": {"on_each_member's_sign": {"agree": 4, "disagree": 0}, "on_each_pair's_order": {"agree": 6, "disagree": 0}, "mean_difference": 0.0975, "mean_absolute_difference_as_percent_of_the_mean_size": 6.2, "mean_absolute_difference_in_changes_between_members_as_percent_of_their_mean_size": 15.4}, "LDA against r²SCAN+rVV10": {"on_each_member's_sign": {"agree": 4, "disagree": 0}, "on_each_pair's_order": {"agree": 6, "disagree": 0}, "mean_difference": 0.222, "mean_absolute_difference_as_percent_of_the_mean_size": 14.0, "mean_absolute_difference_in_changes_between_members_as_percent_of_their_mean_size": 38.7}}}, {"quantity": "the wurtzite phase's d33 with its plane clamped, in pm/V", "methods_and_checks": ["DFT, for one domain at 0 K, from structures that the learned potential PET-MAD proposed. Each functional has its own relaxations. Against measurements, the constants d of stress-free cells in r²SCAN+rVV10 had errors of −22 to +28% (9 values) in AlN and its alloys."], "members": [{"member": "B", "r²SCAN+rVV10": 5.17, "r²SCAN": 4.49, "PBEsol": 6.05, "LDA": 6.71}, {"member": "Y", "r²SCAN+rVV10": 9.3, "r²SCAN": 8.67, "PBEsol": 11.01, "LDA": 11.65}, {"member": "La", "note": "Its own record lists a doubt. The wurtzite phase's softest strain has a modulus of 42 GPa in r²SCAN+rVV10, 26 GPa in r²SCAN, 37 GPa in PBEsol and 41 GPa in LDA, so the constants d that involve it are uncertain.", "r²SCAN+rVV10": 7.12, "r²SCAN": 8.44, "PBEsol": 8.2, "LDA": 7.52}, {"member": "Ga", "r²SCAN+rVV10": 4.38, "r²SCAN": 4.1, "PBEsol": 4.75, "LDA": 4.99}], "agreement": {"margin": 0.05, "all methods": {"on_each_member's_sign": {"agree": 4, "disagree": 0}, "on_each_pair's_order": {"agree": 6, "disagree": 0}}, "r²SCAN against r²SCAN+rVV10": {"on_each_member's_sign": {"agree": 4, "disagree": 0}, "on_each_pair's_order": {"agree": 6, "disagree": 0}, "mean_difference": -0.0675, "mean_absolute_difference_as_percent_of_the_mean_size": 11.2, "mean_absolute_difference_in_changes_between_members_as_percent_of_their_mean_size": 38.0}, "PBEsol against r²SCAN+rVV10": {"on_each_member's_sign": {"agree": 4, "disagree": 0}, "on_each_pair's_order": {"agree": 6, "disagree": 0}, "mean_difference": 1.01, "mean_absolute_difference_as_percent_of_the_mean_size": 15.6, "mean_absolute_difference_in_changes_between_members_as_percent_of_their_mean_size": 25.3}, "LDA against r²SCAN+rVV10": {"on_each_member's_sign": {"agree": 4, "disagree": 0}, "on_each_pair's_order": {"agree": 6, "disagree": 0}, "mean_difference": 1.22, "mean_absolute_difference_as_percent_of_the_mean_size": 18.9, "mean_absolute_difference_in_changes_between_members_as_percent_of_their_mean_size": 40.6}}}, {"quantity": "the wurtzite phase's thickness coupling kt², in %", "methods_and_checks": ["DFT, for one domain at 0 K, from structures that the learned potential PET-MAD proposed. Each functional has its own relaxations. Against measurements, the coupling of stress-free cells in r²SCAN+rVV10 had errors of −4 to +94% (7 values) in AlN and its alloys."], "members": [{"member": "B", "r²SCAN+rVV10": 4.9, "r²SCAN": 3.6, "PBEsol": 5.7, "LDA": 7.6}, {"member": "Y", "r²SCAN+rVV10": 13.7, "r²SCAN": 12.2, "PBEsol": 15.8, "LDA": 17.8}, {"member": "La", "r²SCAN+rVV10": 7.6, "r²SCAN": 9.4, "PBEsol": 8.7, "LDA": 8.2}, {"member": "Ga", "r²SCAN+rVV10": 5.4, "r²SCAN": 4.8, "PBEsol": 5.7, "LDA": 6.5}], "agreement": {"margin": 0.15, "all methods": {"on_each_member's_sign": {"agree": 4, "disagree": 0}, "on_each_pair's_order": {"agree": 5, "disagree": 1}}, "r²SCAN against r²SCAN+rVV10": {"on_each_member's_sign": {"agree": 4, "disagree": 0}, "on_each_pair's_order": {"agree": 6, "disagree": 0}, "mean_difference": -0.4, "mean_absolute_difference_as_percent_of_the_mean_size": 16.5, "mean_absolute_difference_in_changes_between_members_as_percent_of_their_mean_size": 37.1}, "PBEsol against r²SCAN+rVV10": {"on_each_member's_sign": {"agree": 4, "disagree": 0}, "on_each_pair's_order": {"agree": 5, "disagree": 0, "too_close_to_tell": 1}, "mean_difference": 1.08, "mean_absolute_difference_as_percent_of_the_mean_size": 13.6, "mean_absolute_difference_in_changes_between_members_as_percent_of_their_mean_size": 19.9}, "LDA against r²SCAN+rVV10": {"on_each_member's_sign": {"agree": 4, "disagree": 0}, "on_each_pair's_order": {"agree": 5, "disagree": 1}, "mean_difference": 2.12, "mean_absolute_difference_as_percent_of_the_mean_size": 26.9, "mean_absolute_difference_in_changes_between_members_as_percent_of_their_mean_size": 42.3}}}, {"quantity": "the wurtzite phase's C33, in GPa", "methods_and_checks": ["DFT, for one domain at 0 K, from structures that the learned potential PET-MAD proposed. Each functional has its own relaxations. Against measurements, the stiffness of stress-free cells in r²SCAN+rVV10 had errors of −16 to +14% (19 values) in AlN and its alloys."], "members": [{"member": "B", "r²SCAN+rVV10": 264.0, "r²SCAN": 260.0, "PBEsol": 245.0, "LDA": 257.0}, {"member": "Y", "r²SCAN+rVV10": 217.0, "r²SCAN": 219.0, "PBEsol": 196.0, "LDA": 200.0}, {"member": "La", "r²SCAN+rVV10": 230.0, "r²SCAN": 217.0, "PBEsol": 215.0, "LDA": 231.0}, {"member": "Ga", "r²SCAN+rVV10": 300.0, "r²SCAN": 301.0, "PBEsol": 280.0, "LDA": 289.0}], "agreement": {"margin": 1.5, "all methods": {"on_each_member's_sign": {"agree": 4, "disagree": 0}, "on_each_pair's_order": {"agree": 5, "disagree": 1}}, "r²SCAN against r²SCAN+rVV10": {"on_each_member's_sign": {"agree": 4, "disagree": 0}, "on_each_pair's_order": {"agree": 5, "disagree": 1}, "mean_difference": -3.5, "mean_absolute_difference_as_percent_of_the_mean_size": 2.0, "mean_absolute_difference_in_changes_between_members_as_percent_of_their_mean_size": 17.7}, "PBEsol against r²SCAN+rVV10": {"on_each_member's_sign": {"agree": 4, "disagree": 0}, "on_each_pair's_order": {"agree": 6, "disagree": 0}, "mean_difference": -18.8, "mean_absolute_difference_as_percent_of_the_mean_size": 7.4, "mean_absolute_difference_in_changes_between_members_as_percent_of_their_mean_size": 6.7}, "LDA against r²SCAN+rVV10": {"on_each_member's_sign": {"agree": 4, "disagree": 0}, "on_each_pair's_order": {"agree": 6, "disagree": 0}, "mean_difference": -8.5, "mean_absolute_difference_as_percent_of_the_mean_size": 3.6, "mean_absolute_difference_in_changes_between_members_as_percent_of_their_mean_size": 20.5}}}]}